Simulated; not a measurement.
{"film": "amorphous In–Ga–Zn oxide (In:Ga:Zn = 1:1:4)", "defect": "one H in an oxygen vacancy", "method": "Plane-wave PAW DFT in VASP 6.6.1, with the potentials In_d, Ga_d_GW, Zn, O and H, at 450 eV, in a periodic amorphous cell of about 72 metal atoms, made self-consistent at the one k-point (¼, ¼, ¼). Each run begins with a rough one in PBEsol, which in a charged cell gives a BRMIX warning, as it starts from neutral atoms. Every run is a single point at a structure that r²SCAN relaxed in our DFT code, in a cell that a learned potential had quenched. A defect's structure is a minimum from a search about one site. It needn't be the lowest there, nor its charge the stable one. The cell has one defect for about 100 O, and a uniform background cancels any charge. Its O are matched to the perfect film's by the least movement, which also names any vacant site, and a distance from the defect is from the nearest of that site and its H. r²SCAN and LAK are meta-GGAs, and HSE06 is a screened hybrid. A quadrupole coupling, as NMR sees it, is C_Q = eQV_zz/h, where V_zz is the largest principal value in size of the electric field gradient at the nucleus, with the atoms at rest and no spin. η is that tensor's asymmetry, from 0 to 1, and near 1 the sign of C_Q means little. Q is 2.85783 for ²H, −25.58 for ¹⁷O, 772 for ¹¹⁵In, 107 for ⁷¹Ga and 122 for ⁶⁷Zn, in mb (Pyykkö, Mol. Phys. 116, 1328, 2018), the last good to 8%. The cores are frozen, so their polarisation is left out. The atoms described are any H, any hydroxyl's O, the nearest metal to any H on metal and, where electrons are trapped, the nearby metal or pair of metals whose spheres gain most s electrons in r²SCAN. Beside an H, those must also match the metals that hold the electrons in our DFT code. If that leaves no O or no metal, the most changed one is added, which is that within 4 Å whose 1s level the defect moves most, up or down. In, Ga and Zn count as bonded to O within 2.65, 2.35 and 2.5 Å, and to H within 2.45, 2.2 and 2.25, and H to O within 1.3.", "film's_making": "The film is modelled by 6 cubic, periodic and stoichiometric cells of 156 atoms, with no surface and no hydrogen of their own. A learned potential cooled each from a melt, at 10 K/ps from 1,900 to 700 K, at no pressure. 2 more of this film's cells were dropped for beginning to crystallise. r²SCAN relaxed the cells to zero pressure, though a cube keeps a shear stress of about 1 GPa, and aged them: it put a vacancy (neutral, and +2) or a proton at each O, or a hydride beside each metal atom, relaxed, undid that and relaxed again, and kept any form that was over 0.04 eV lower with no O–O or metal–metal bond. A wider search can still find lower ones. A sputtered or ALD film isn't made so, and its structure may differ.", "known_errors": "Against PySCF's r²SCAN with all electrons in 11 small molecules, the gradients at In, Ga and Zn were on average 10 to 12% too small with the usual potentials, and 2 to 4% with semicore ones, which free the next s and p shells. With either they were about 4% too small at O, and 3% too large at H. In four cells of amorphous InGaZnO₄, semicore potentials raised In's by 10%, Ga's by 9% and Zn's by 4%. No value here is corrected for that. In five defects' cells with the usual potentials, a cutoff of 600 eV or four k-points moved an element's in r²SCAN by under 1% on average. No larger cell was tried, and no second code has repeated a film.", "lab_check": "Against seven measured couplings of Zn, Ga and O in crystalline oxides and hydroxides, r²SCAN's median miss was 20%, which misses our bar of 15%, LAK's 20% and HSE06's 18%. r²SCAN's were 20 to 26% too small at three Ga, 43% at the one Zn, and up to 17% too large at three O. With semicore potentials, which we tried afterwards, its median miss was 18%. We found none at In or H, or in a film.", "series": "Quadrupole couplings: single H atoms in oxygen vacancies in amorphous In–Ga–Zn oxide (In:Ga:Zn = 1:1:4)", "cell": {"name": "cell 2, site 110", "atoms_with_no_defect": "In12 Ga12 Zn48 O84", "side_Å": 12.43, "film's_density_g/cm³": 5.7}, "charge": "+1", "hydrogen_is": "H on metal", "metals_about_the_vacant_site_in_the_perfect_film": "Zn4", "atoms_within_4_Å_of_the_defect_or_described_below,_by_their_numbers_in_this_cell,_xyz_in_Å": "the vacant site: 0.62 -1.05 -0.60; H 155: 0.00 0.00 0.00; O 115: 1.54 -2.33 -0.22; Zn 66: -0.20 -0.57 1.52; Zn 68: -1.39 0.13 -1.02; Zn 34: 2.66 -0.76 -0.51; Zn 27: 0.94 -3.28 -1.81; O 87: -0.59 1.07 -2.59; In 7: -0.91 2.44 1.20; O 103: -2.24 1.80 -0.38; O 119: 1.32 2.22 1.38; O 112: -1.37 0.88 2.51; O 117: -1.22 -2.20 1.64; O 72: 2.74 0.88 -1.54; O 102: -2.83 -1.11 -0.71; O 142: 0.93 -0.64 3.10; Zn 58: 2.58 -3.13 1.12; Zn 40: 2.48 2.36 -0.24; O 76: 3.38 0.02 1.19; O 101: -0.56 -4.29 -1.14; Zn 60: -1.01 -3.90 0.67; O 75: 0.36 -2.71 -3.73; Zn 56: 2.31 0.79 2.64; O 90: 4.05 -1.56 -1.72; Ga 14: -2.98 -1.91 0.91; Zn 44: -1.40 2.90 -1.84; In 9: 1.45 1.55 -3.16", "about_this_form": ["The film doesn't go back once this defect is undone, so its changes include a lasting rearrangement."], "nuclei": [{"nucleus": "²H of atom 155", "is": "an H on metal", "neighbours_(and_how_many_O_each_metal_has)": "Zn at 1.64 Å (3 O), Zn at 1.73 Å (3 O); nearest O at 2.80 and 2.86 Å", "C_Q_MHz": {"r²SCAN": 0.056, "LAK": 0.057, "HSE06": 0.058}, "η": {"r²SCAN": 0.49, "LAK": 0.49, "HSE06": 0.51}}, {"nucleus": "¹⁷O of atom 76", "is": "the most changed O within 4 Å", "neighbours_(and_how_many_O_each_metal_has)": "Zn at 1.91 Å (4 O), Zn at 1.96 Å (4 O), Zn at 2.00 Å (4 O), Zn at 2.11 Å (4 O)", "from_the_defect_Å": 3.46, "in_the_perfect_film": "Zn at 1.87 Å (4 O), Zn at 1.93 Å (4 O), Zn at 1.94 Å (4 O)", "moved_from_there_Å": 0.25, "in_the_perfect_film_in_r²SCAN": {"C_Q_MHz": 4.28, "η": 0.16}, "C_Q_MHz": {"r²SCAN": 1.9, "LAK": 1.81, "HSE06": 1.96}, "η": {"r²SCAN": 0.2, "LAK": 0.22, "HSE06": 0.18}}, {"nucleus": "⁶⁷Zn of atom 66", "is": "the nearest metal to an H on metal", "neighbours": "O at 1.93, 1.94 and 2.12 Å; H at 1.64 Å; nearest metal Zn at 2.90 Å", "from_the_defect_Å": 1.64, "in_the_perfect_film": "O at 1.92, 1.99, 2.02 and 2.03 Å; nearest metal Zn at 2.87 Å", "moved_from_there_Å": 1.18, "in_the_perfect_film_in_r²SCAN": {"C_Q_MHz": -20.2, "η": 0.47}, "C_Q_MHz": {"r²SCAN": 21.9, "LAK": 22.4, "HSE06": 22.6}, "η": {"r²SCAN": 0.55, "LAK": 0.55, "HSE06": 0.59}}], "other_atoms_within_4_Å": {"columns": "the atom (and its neighbours), its distance from the defect in Å, C_Q in MHz in the perfect film in r²SCAN, the same here in r²SCAN, LAK and HSE06, and η here in r²SCAN", "rows": ["O 115 (Zn3, was Zn4) 1.61 -1.69 4.43 4.32 4.44 0.44", "Zn 68 (3 O and 1 H, was 4 O) 1.73 24.6 -17.5 -17.6 -18.2 0.51", "Zn 34 (4 O) 2.06 10.0 21.4 21.8 21.8 0.82", "Zn 27 (4 O) 2.55 21.1 19.7 20.1 20.3 0.14", "O 87 (InZn3) 2.86 2.13 2.29 2.16 2.42 0.44", "In 7 (5 O) 2.87 -222 -212 -212 -226 0.24", "O 103 (In2Zn2) 2.90 -2.14 -2.38 -2.23 -2.56 0.26", "O 119 (InZn3) 2.93 -2.38 -1.48 -1.42 -1.56 0.99", "O 112 (In2Zn2, was In3Zn) 2.99 -2.47 -2.06 -1.93 -2.22 0.77", "O 117 (GaZn3) 3.01 -1.75 -1.02 -1.02 -0.98 0.60", "O 72 (InZn3) 3.02 -2.56 2.28 2.25 2.31 0.63", "O 102 (GaZn2, was InGaZn2) 3.12 1.67 4.19 3.85 4.38 0.50", "O 142 (InZn3) 3.30 -3.35 1.93 -1.87 2.04 0.98", "Zn 58 (3 O, was 4 O) 3.33 29.7 50.4 51.2 51.4 0.47", "Zn 40 (4 O) 3.43 16.2 14.5 14.9 14.9 0.94", "O 101 (GaZn2) 3.49 -4.30 4.66 4.25 4.88 0.60", "Zn 60 (4 O) 3.52 -22.0 26.3 26.9 26.8 0.45", "O 75 (Zn4) 3.56 3.03 -2.15 -2.03 -2.19 0.71", "Zn 56 (4 O) 3.59 -21.5 -22.4 -22.9 -23.3 0.51", "O 90 (Zn4) 3.64 -0.56 1.14 1.14 1.16 0.46", "Ga 14 (4 O) 3.66 -11.4 24.3 24.4 25.4 0.65", "Zn 44 (4 O) 3.71 20.0 16.2 16.7 16.5 0.82", "In 9 (5 O) 3.75 -258 -213 -211 -225 0.79"]}, "run_times": ["r²SCAN ground state, with core levels and field gradients, in VASP, 2 runs (156 atoms): 429 to 633 s each on 16 vCPUs (AMD EPYC).", "LAK ground state, with core levels and field gradients, in VASP (156 atoms): 694 s on 16 vCPUs (AMD EPYC).", "HSE06 ground state, with core levels and field gradients, in VASP (156 atoms): 2,314 s on 16 vCPUs (AMD EPYC)."]}